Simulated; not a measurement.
{"formula": "Sr2InReO6", "space_group": "P2_1/c", "property": "electric field gradients and quadrupole couplings", "method": {"name": "r²SCAN", "program": "dft", "known_error": "In our tests on 74 crystals, none a known magnet or with a U, 83 quadrupole couplings lay typically 10% from the measured ones, but small ones can be far off, and in four salts with nearly degenerate d orbitals Fe's Mössbauer splittings were mostly 1.6 to 3 times too large."}, "notes": ["The gradients are for atoms at rest. Vzz is the tensor's principal value of largest size. A coupling is the size of eQVzz/h, for the isotope's tabulated quadrupole moment Q (Stone, IAEA, INDC(NDS)-0833, 2021). A site's number counts its element's sites in the structure's order. The gradients are calculated with harder PAW data than usual, which can change the gradients at elements other than Re by about a tenth.", "Spin–orbit coupling is left out, which can move the gradients at and beside In and Re. In our tests it moved some heavy elements' by next to nothing, and Bi's in Bi₂Se₃ by over half.", "The gradients are those of the magnetic state, whose order, uneven filling of the orbitals or slight distortion can give a site a gradient or an asymmetry that the structure's symmetry forbids. Where it makes a site's atoms differ, the largest is given. An NQR line leaves out the hyperfine field of that order, which would split it.", "The remaining notes are on the crystal's structure and ground state.", "The magnetic orders were compared without spin–orbit coupling, which is strong on Re, and can change which is lowest.", "r²SCAN can choose the wrong magnetic order, or give one to a crystal that really has none."], "caution": "Some of these results are doubtful; see the notes after them.", "structure": {"cell": {"a": 5.714, "b": 5.737, "c": 9.912, "beta": 125.65}, "sites": [["Sr", "4e", 0.2558, 0.0312, 0.7489], ["In", "2a", 0, 0, 0], ["Re", "2d", 0.5, 0, 0.5], ["O", "4e", 0.1964, 0.0126, 0.2628], ["O", "4e", 0.259, 0.7074, 0.0382], ["O", "4e", 0.335, 0.2273, 0.0331]], "relaxed_in": "r²SCAN", "starting_structure": "a calculated one from the Open Quantum Materials Database"}, "values": {"sites": {"Sr": {"Vzz_1e21_V_per_m2": 4.48, "asymmetry": 0.81, "isotope": "87Sr", "quadrupole_coupling_size_MHz": 33.0, "highest_NQR_line_MHz": 5.2}, "In": {"Vzz_1e21_V_per_m2": -5.48, "asymmetry": 0.36, "isotope": "115In", "quadrupole_coupling_size_MHz": 102, "highest_NQR_line_MHz": 16.9}, "Re": {"Vzz_1e21_V_per_m2": -17.3, "asymmetry": 0.22, "Vzz_axis": "at 75° to its shortest bond (to O)", "isotope": "187Re", "quadrupole_coupling_size_MHz": 810, "highest_NQR_line_MHz": 241}, "O1": {"Vzz_1e21_V_per_m2": 5.7, "asymmetry": 0.62, "isotope": "17O", "quadrupole_coupling_size_MHz": 3.53, "highest_NQR_line_MHz": 0.994}, "O2": {"Vzz_1e21_V_per_m2": 7.84, "asymmetry": 0.09, "isotope": "17O", "quadrupole_coupling_size_MHz": 4.85, "highest_NQR_line_MHz": 1.45}, "O3": {"Vzz_1e21_V_per_m2": 5.65, "asymmetry": 0.73, "isotope": "17O", "quadrupole_coupling_size_MHz": 3.5, "highest_NQR_line_MHz": 0.968}}}, "ground_state": {"method": "r²SCAN", "program": "dft", "energy_above_hull_meV_per_atom": 37, "magnetic_order": "ferromagnetic"}, "notes_on_the_results": {"notes": ["By Löwdin's projections, Re's d orbitals hold 4.78 electrons, and dxy + dx²−y² − (dxz + dyz)/2 − dz² is −0.45, with z along the axis of Vzz. These counts move charge from anions to cations, so they compare only between sites with like neighbours, and to about 0.03 electron. A positive imbalance makes Vzz more positive, but uneven p orbitals, which aren't counted, often outweigh it.", "Where the asymmetry is near 1, Vzz's sign and axis say little.", "The remaining notes are on the crystal's structure and ground state.", "Without a U, the gap in r²SCAN of a compound with moments on an open d shell can be several times too narrow."]}, "run_times": {"this_property": ["r²SCAN single point with electric field gradients (20 atoms, 192 k-points, spin-polarised, 800 eV cutoff): 1.8 min on 16 vCPUs (AMD EPYC).", "r²SCAN single point (20 atoms, 192 k-points, spin-polarised): 36 s on 16 vCPUs (AMD EPYC).", "Together these used 38 vCPU-minutes."]}}